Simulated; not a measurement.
{"formula": "Ga7BN8", "space_group": "Cm", "property": "point defect", "of": {"defect": "B vacancy"}, "method": {"name": "HSE06 supercell at one k-point, with the atoms relaxed from where r²SCAN left them after a search in PBEsol, and corrected for its size, with r²SCAN's changes of energy in a larger supercell of 128 atoms", "program": "VASP 6.6.1, with our DFT code for the band gap and the permittivities, and pydefect 0.10.1 for the correction", "known_error": "This sort of defect wasn't checked systematically, but donors' levels deeper than 0.1 eV were 0.3 eV from measured ones on average, and anion vacancies' 0.5 eV; it binds localised holes less deeply than our study in r²SCAN, by up to 2 eV in the widest gaps; those tests had no larger supercell and no relaxation in the hybrid."}, "notes": ["Charges from +3 to −3 were calculated, in a supercell of 64 atoms whose images lie 9.6 Å apart. There, at one mean-value k-point, away from Γ, VASP relaxed 48 defect structures with PBEsol, and then, with r²SCAN, the best at each charge that the defect held. A relaxation stops, often at its first step in the second functional, once it is predicted to gain under 4 meV more in the first or 8 meV in the second, and that gain is counted. One that runs out of steps may have up to 50 meV left. The size correction (after Kumagai and Oba) uses a static permittivity of 10.2 to 10.7 by axis.", "At a charge of −1 or above, the vacancy's holes can bond the anions around it in many ways. So further starting structures brought those anions together, or moved one towards the empty site. The most promising new structures, if any, were also relaxed in r²SCAN, and count where it finds them clearly lower. A still lower one isn't ruled out.", "The remaining notes are on the crystal's structure and ground state.", "The gap in r²SCAN is typically 20 to 30% too narrow, by our tests."], "caution": "Some of these results are doubtful; see the notes after them.", "values": {"host_band_gap_eV": 3.43, "stable_charges": null, "transition_levels": [{"charges": "+3/+2", "above_valence_band_eV": null, "below_conduction_band_eV": null}, {"charges": "+2/-1", "above_valence_band_eV": null, "below_conduction_band_eV": null}, {"charges": "-1/-2", "above_valence_band_eV": null, "below_conduction_band_eV": null}, {"charges": "-2/-3", "above_valence_band_eV": null, "below_conduction_band_eV": null}]}, "structure": {"cell": {"a": 10.127, "b": 6.215, "c": 7.377, "beta": 133.1}, "sites": [["Ga", "2a", 0, 0, 0], ["Ga", "2a", 0.0972, 0, 0.6761], ["Ga", "2a", 0.5184, 0, 0.0025], ["Ga", "4b", 0.2661, 0.2506, 0.5136], ["Ga", "4b", 0.3446, 0.2446, 0.1737], ["B", "2a", 0.5934, 0, 0.6744], ["N", "2a", 0.3287, 0, 0.0038], ["N", "2a", 0.4301, 0, 0.6711], ["N", "2a", 0.792, 0, 0.9683], ["N", "2a", 0.9101, 0, 0.6752], ["N", "4b", 0.0777, 0.2775, 0.5267], ["N", "4b", 0.1548, 0.2452, 0.1754]], "relaxed_in": "r²SCAN", "starting_structure": "an ordered model of a disordered alloy, made by putting other elements into a structure from the Materials Project or the Crystallography Open Database and relaxing it with the learned potential PET-OMat"}, "ground_state": {"method": "r²SCAN", "program": "our DFT code", "energy_above_hull_meV_per_atom": 136, "magnetic_order": "none"}, "notes_on_the_results": {"notes": ["VASP then relaxed the perfect cell and eight of the defect's structures in HSE06, on the same lattice. The perfect cell's atoms moved by up to 0.01 Å, which gained 0.00 eV, and the defect's structures were given the same moves beforehand. The valence-band top is the perfect cell's highest level, moved by r²SCAN's step from its k-point to the true top. The gap of 3.43 eV is HSE06's by our DFT code on r²SCAN's structure, plus the 0.03 eV by which relaxing widened it at the cell's k-point.", "The study in r²SCAN has these doubts. A separate search, for the crystal's neutral vacancies, which our DFT code relaxed from a learned potential's guesses, found this defect lower without the larger supercell, with a formation energy at the valence-band top of 4.59 eV at a charge of 0. So which charges are stable isn't settled, nor is any level or energy that this undercuts. With the Fermi level at the valence-band top, N on B's site and a distant vacancy of N together cost 3.1 eV less, so there this vacancy may turn into such a pair. Whether a charge more positive than −1 is stable isn't known, since that turns on an energy that this method can't give. The hybrid started only from its structures, so a level beside a charge of 0 and −2 isn't settled here either.", "With r²SCAN, VASP also relaxed the states that are stable or nearly so in a larger supercell, of 128 atoms whose images lie 11.9 Å apart, and corrected them likewise. That changed their energies by +0.37 eV at 0, +0.22 eV at −2 and +0.35 eV at −3. HSE06 wasn't run in that cell, and its energies at those charges are given the same changes. A still larger cell might move a level by up to as much again, either way.", "As the Fermi level rises through the gap, the defect's charge seems to go from +3 to +2, then −1, then −2, then −3. (+3/+2) isn't settled, and came out 0.65 eV above the valence-band top and 2.78 eV below the conduction-band bottom. (+2/−1) isn't settled: at a charge of 0, a further hole may well be held like the one before it, but this method can't show by how much. Whatever that state's energy, the charges +1 and −1 cross 0.84 eV above the valence-band top and 2.59 eV below the conduction-band bottom, so the acceptor level is at least that deep. The charge of +2 may not be stable at all, since the state at a charge of 0 may lie lower. (−1/−2) isn't settled, and came out 1.52 eV above the valence-band top and 1.90 eV below the conduction-band bottom. (−2/−3) isn't settled, and came out 1.96 eV above the valence-band top and 1.47 eV below the conduction-band bottom.", "Counting from the valence-band top, the study from r²SCAN's energies, in HSE06's gap of 3.40 eV on r²SCAN's structure, has (0/−2) unsettled at 0.61 eV; (−2/−3) at 2.11 eV. That study's energy at a charge of −2 isn't plain r²SCAN's, whose self-interaction tends to spread a carrier. The trapped hole's energy is taken from its orbital, as calculated in the same structure without that carrier. Not all of that study's levels are settled.", "At a charge of −3, its 4 nearest N (at first 1.64 to 1.70 Å away) move by 0.4 to 0.7 Å outwards. At a charge of −2, with one unpaired electron and 75% of the atoms' spin on one N, its 4 nearest N (at first 1.64 to 1.70 Å away) move about 0.55 Å outwards. At a charge of −1, with two unpaired electrons and 77% of the atoms' spin on three N, its 4 nearest N (at first 1.64 to 1.70 Å away) move about 0.55 Å outwards. At a charge of +2, with one unpaired electron and 48% of the atoms' spin on one N, one N atom nearby moves 2.2 Å, into the empty site, and then has 3 N at 1.43 to 1.46 Å. At a charge of +3, one N atom nearby moves 2.3 Å, into the empty site, and then has 3 N at 1.32 to 1.37 Å.", "At a charge of +1 it can rearrange, but the best such structure that was found misses being stable by 0.01 eV where it comes nearest: one N atom nearby moves 1.7 Å, into the empty site, and then has 1 N at 1.15 Å.", "The defect's own relaxation in HSE06 gained 0.13 eV at +3, 0.05 eV at +2, 0.12 eV at +1, 0.12 eV at 0, 0.04 eV at −1, 0.23 eV at −2 and 0.02 eV at −3. With self-interaction taken out, the study in r²SCAN traps a hole 2.11 eV from the valence-band top, at a charge of −2. Methods can differ by half an eV or more on such a carrier, even on one structure.", "The following capture's numbers are only for information, and aren't settled, since its level isn't. At a charge of −1 the defect can capture an electron from the conduction-band bottom, which frees 1.90 eV. The atoms then move, by 0.9 amu^½ Å in mass-weighted distance, and give 0.38 eV to phonons, so the emission peaks at 1.52 eV. Of that relaxation, 0.17 eV is the correction for the cell's size, mostly for the ions' polarisation beyond it. The motion and its forces are only those within the cell. By the forces that set off that motion, the phonons' mean energy is 65 meV, and so the Huang–Rhys factor is 5.9. That makes the band 0.37 eV wide at half its height in the cold, and 0.40 eV at 300 K. The two states' parabolas cross 1.5 eV up, which is the classical barrier to capture without light. Any error in HSE06's gap passes into these energies.", "These further numbers aren't settled. By HSE06's own states, at +3, +2, +1, 0, −1, −2 and −3, (0/−1) lies 0.26 eV inside the valence band.", "Each charge's spin was chosen at a k-point that splits degenerate levels, and in PBEsol unless another came close there, so a higher one may be the true one. At a charge of +2 and +3 it has in effect become N on B's site beside a vacancy of N. No barrier to that change was calculated, so a plain vacancy may persist, with other levels. Only the nearest neighbours are listed, so longer bonds may be left out.", "HSE06 often makes so wide a gap too narrow, by a few tenths of an eV or, in the widest, by over 2 eV, so levels may lie further from one edge or both than is given, and one just inside the true gap may be missed."]}, "run_times": {"this_property": ["Our DFT code, r²SCAN single point (16 atoms, 63 k-points): 9 s on 4 vCPUs (AMD EPYC 9R45).", "Our DFT code, HSE06 single point with band energies (16 atoms, 63 k-points, bands at 2 k-points): 90 s on 16 vCPUs (AMD EPYC).", "Our DFT code, r²SCAN single point with band energies (16 atoms, 108 k-points, bands at 4 k-points): 35 s on 4 vCPUs (Intel Xeon).", "Our DFT code, r²SCAN DFPT Γ-point phonons, permittivity and Born charges with their ground state (16 atoms, 100 k-points, further k-points of its own for the field's response): 64 s on 16 vCPUs (AMD EPYC).", "pydefect, finite-size charge corrections, 72 runs: 2 to 4 s each on 4 vCPUs, summing to 3.0 min.", "Its runs, timed or not, include those on the perfect crystal, and the semilocal search for the defect's structures."]}}